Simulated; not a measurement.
{"formula": "V4Ru3Pt2", "space_group": "C2/m", "property": "magnetic ordering temperature, exchange couplings and magnons", "method": {"name": "r²SCAN linear response, with a classical Monte Carlo", "program": "The DFT code and UppASD 6.0.2"}, "notes": ["The spins are turned slightly, with all the electrons free to relax, and the energy is mapped on E = −Σ J e·e over pairs of unit vectors, so a positive J favours parallel spins.", "The Curie–Weiss temperature is much rougher than an ordering temperature, and can have the wrong sign where couplings compete.", "A coupling's neighbours are the number of such pairs that an atom of its first site has, on average.", "An element's sites are numbered as they come in the structure.", "The values leave out spin–orbit coupling.", "The remaining notes are on the crystal's structure and ground state.", "r²SCAN can give a metal moments that are too large, or that the real one lacks, and can choose the wrong order."], "caution": "Some of these results are doubtful; see the notes after them.", "structure": {"cell": {"a": 8.358, "b": 3.876, "c": 7.946, "beta": 104.4}, "sites": [["V", "4i", 0.0105, 0, 0.3443], ["V", "4i", 0.3385, 0, 0.1127], ["Ru", "2a", 0, 0, 0], ["Ru", "4i", 0.3367, 0, 0.4348], ["Pt", "4i", 0.3326, 0, 0.7794]], "relaxed_in": "r²SCAN", "starting_structure": "a calculated one from the Alexandria database"}, "values": {"curie_temperature_K": 97, "mean_field_temperature_K": 182, "curie_weiss_temperature_K": 180, "model_keeps_the_order": true, "magnon_bandwidth_meV": 242, "spin_wave_stiffness_meV_Å2": 197, "exchange_stiffness_pJ_per_m": 1.4, "mean_spins_with_what_they_induce_μB": {"V1": 0.23, "V2": 0.87}, "chief_couplings": [{"pair": "V1–V1", "distance_Å": 2.52, "neighbours": 1, "J_meV": 1.3}, {"pair": "V1–V1", "distance_Å": 3.88, "neighbours": 2, "J_meV": -0.11}, {"pair": "V2–V2", "distance_Å": 2.8, "neighbours": 2, "J_meV": 18.3}, {"pair": "V2–V2", "distance_Å": 3.59, "neighbours": 1, "J_meV": -5.5}, {"pair": "V2–V2", "distance_Å": 5.28, "neighbours": 2, "J_meV": 3.4}, {"pair": "V2–V2", "distance_Å": 6.07, "neighbours": 1, "J_meV": 2.8}, {"pair": "V1–V2", "distance_Å": 2.81, "neighbours": 2, "J_meV": 2.6}, {"pair": "V1–V2", "distance_Å": 3.66, "neighbours": 1, "J_meV": -0.42}, {"pair": "V1–V2", "distance_Å": 4.61, "neighbours": 2, "J_meV": 0.9}, {"pair": "V1–V2", "distance_Å": 5.61, "neighbours": 2, "J_meV": -1.4}]}, "ground_state": {"method": "r²SCAN", "program": "dft", "energy_above_hull_meV_per_atom": 137, "magnetic_order": "ferromagnetic"}, "notes_on_the_results": {"notes": ["In this calculation it is a metal. The moments on Ru1 (0.19 μB) and Ru2 (0.19 μB) count as induced, and not as spins. Induced moments are by Hirshfeld's partitioning.", "All of one atom's couplings add up to: V1 +8.59, V2 +53.4 meV. The model fades them out between 12 and 24 Å, and each sum is of the faded ones, though the chief couplings are given whole.", "In the model this order is stable against every small turn, so no spiral, canting or other order lies lower.", "Near its ordering temperature its more weakly coupled spins have lost most of their order, which loosens the ties among the rest. So that temperature is from a second Monte Carlo, on a larger sample that is shaped for the stiffness left there. It is only an estimate, and may be the temperature at which the order spreads across one of that sample's layers. Moments this small change their size as they turn, which the model leaves out, so the temperatures may be wrong by a factor of two or more. Couplings that oppose this order cancel 39% of those that favour it. The Monte Carlo's figure is sensitive to errors in that share.", "The magnons are from linear spin-wave theory without anisotropy. Their stiffness is the geometric mean of three principal values that run from 110 to 340 meV Å². The higher magnons would be broadened by the electrons' spin flips. The model holds these small moments at a fixed size, so its magnons may be far off.", "The response is on a k-mesh of 800 points, with a smearing of 0.1 eV.", "A metal's distant couplings converge slowly. In our test on 142 metals of up to 16 atoms, by the force theorem, a k-mesh 1.5 times as fine, with the couplings faded out by 36 Å, changed the mean-field temperature by a median 1%. It changed those stiffnesses and magnon speeds that we would give as values by a median 3%, and one in ten by over 14%, and it reversed the order's stability against small turns in 9 of the metals."]}, "run_times": {"this_property": ["r²SCAN single point (9 atoms, 144 k-points, spin-polarised, light settings): 10 s on 4 vCPUs (AMD EPYC).", "r²SCAN single point with exchange couplings (9 atoms, 800 k-points, spin-polarised): 8.0 min on 16 vCPUs (Intel Xeon).", "UppASD, classical Heisenberg Monte Carlo temperature scan with the model's ground state and spin waves (4 spins and 3,681 couplings per cell, supercells of some thousands of spins): 5.2 min on 4 vCPUs (AMD EPYC).", "UppASD, classical Heisenberg Monte Carlo temperature scan on a larger sample (a supercell of some tens of thousands of spins): 10 min on 16 vCPUs (AMD EPYC).", "Together these used 5.3 vCPU-hours."]}}